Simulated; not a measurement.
{"formula": "Ni2VGa", "space_group": "Fm-3m", "property": "vacancy", "of": {"defect": "Ni vacancy", "charge": 0}, "method": {"name": "r²SCAN supercell, relaxed in a fixed cell", "program": "dft", "known_error": "In 25 pure metals the vacancy's energy was 0.3 eV from the measured one on average and up to 1.1 eV off; no alloy or metallic compound was checked, and of magnetic compounds only two oxides, whose O vacancies were 0.3 and 0.9 eV too high."}, "notes": ["It is in a supercell of 64 atoms that repeats every 9.9 Å.", "In the compound the chemical potential of Ni is at most its element's, and wherever it is lower, the vacancy costs less by as much."], "structure": {"cell": {"a": 5.741}, "sites": [["Ni", "8c", 0.25, 0.25, 0.25], ["V", "4a", 0, 0, 0], ["Ga", "4b", 0.5, 0.5, 0.5]], "relaxed_in": "r²SCAN", "starting_structure": "a measured one from the Crystallography Open Database"}, "values": {"formation_energy_with_its_atom_put_in_its_element_eV": 0.68, "the_same_with_no_atom_moved_eV": 1.05, "element_as": "ferromagnetic fcc Ni (space group Fm-3m)", "change_of_net_moment_muB": 0.0}, "ground_state": {"method": "r²SCAN", "program": "dft", "energy_above_hull_meV_per_atom": 15, "magnetic_order": "none"}, "notes_on_the_results": {"notes": ["Relaxing moves the nearest atoms: 4 V by 0.07 Å inwards; 4 Ga by 0.13 Å inwards; 6 Ni by 0.09 Å outwards.", "Some of its spins oppose each other, with up to 1.6 μB on one atom.", "A learned potential (PET-OMat) gave DFT its first guess, and found no other low minimum by pushing the atoms around this vacancy."]}, "run_times": {"this_property": ["The learned potential PET-OMat, relaxations of a supercell with a vacancy (63 atoms, 1 defect position): 31 s on 16 vCPUs (AMD EPYC).", "r²SCAN relaxation in a fixed cell, 4 runs (3×3×3 k-mesh): from 34 s (63 atoms, 5 steps) to 2.1 min (63 atoms, spin-polarised, 3 steps) on 16 vCPUs (AMD EPYC), summing to 5.1 min.", "r²SCAN single point, 5 runs (63 atoms, spin-polarised): from 41 s (3×3×3 k-mesh) to 8.7 min (6×6×6 k-mesh) on 16 vCPUs (AMD EPYC), summing to 14 min.", "r²SCAN single point, 2 runs (4 atoms): 4 s (432 k-points) and 7 s (3,456 k-points) on 4 vCPUs (AMD EPYC).", "Together these used 5.3 vCPU-hours.", "Its runs, timed or not, include those on the perfect crystal, but not any shared ones behind its element's energy."]}}